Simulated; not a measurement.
{"material": "amorphous Nb₀.₇La₀.₃O₂.₂ on 4H-SiC", "family": "amorphous insulators on GaN and silicon carbide", "design": {"channel": "4H-SiC", "host": "Nb", "guest": "La", "share": 0.3, "nitrogen": 0}, "what": "one cell of amorphous Nb₀.₇La₀.₃O₂.₂", "formula": "La9Nb21O66", "method": "Quenched from the melt with the learned potential PET-MAD, which also gave the vibrations, and relaxed with its cell in r²SCAN (our DFT code). The gap with vibrations is from one snapshot, so its difference from the gap at rest is noisy. A gap is at Γ. It passes over one filled level for every 20 anions, and up to as many empty ones that are spread over fewer than ten atoms. Our DFT code is version 0.2.0, and VASP is version 6.6.1, in our patched build r10. PET-MAD gives forces in two ways, as the gradient of its energy and by a quicker direct prediction, which needn't agree with it. This cell was quenched with the gradient, and the glasses in the method's own check against measurements with the direct forces. The optical permittivity is from r²SCAN in VASP.", "check_against_measurements": {"summary": "Barriers for holes were compared with 18 photoemission values from three groups, mostly of simple oxides on GaN. A change of insulator within one group's values was 0.63 eV off, against 1.03 eV for predicting no change, but among the metal oxides alone it was hardly better than predicting no change. Barriers for electrons failed the same check (1.6 eV off, no better than no change), and oxynitrides, the interface's own dipole and the other properties are unchecked.", "properties": {"barrier for holes": {"bar": "missed, with an error in a change of 0.63 eV, where 0.5 was allowed and predicting no change gives 1.03", "least_change_taken_as_resolved": "0.65 eV"}}, "failed": {"barrier for electrons": "an error in a change of 1.63 eV, against a bar of 0.50 and 1.60 for predicting no change"}}, "known_limit": "Against 12 measured cases on GaN and SiC, ten of this method's conduction edges were within about 0.8 eV, as often high as low. MgO's was about 3 eV too low, and that of an oxide of Al and Ti 1.5 eV too high. So a change in the barrier for electrons between insulators was no better than predicting none.", "caveats": ["By our own rule, a cell is partly crystallised if its cations' strongest Bragg peak is over half a perfect crystal's. Glassy ones have 0.15 to 0.4 of it, and some lie between.", "The hybrid's gaps of these glasses can miss those of real films by about 2 eV either way. Silica's is 9.9 eV against a measured 8.9 (Afanas'ev and Stesmans, 2000), and MgO's barriers on GaN are 2.3 eV for holes and 0.1 for electrons, against a measured 1.2 and 2.8 (Supardan and colleagues, 2019)."], "quench_ps": 13.8, "partly_crystallised": false, "density_g_cm3": 4.501, "optical_permittivity_zz": 4.0, "gap_ev": {"r2scan": 3.807, "hse06": 4.849, "dielectric_dependent_pbe0": 5.616, "dielectric_dependent_pbe0_with_vibrations": 5.434}, "cations": {"La": {"anions_around": 6.667, "median_bond_angstrom": 2.479}, "Nb": {"anions_around": 5.429, "median_bond_angstrom": 1.947}}, "largest_force_left_ev_angstrom": 0.061, "structure_from_learned_potential": {"lattice_angstrom": [[11.661, 0.0, 0.0], [0.0, 11.661, 0.0], [0.0, 0.0, 11.661]], "sites_fractional": [["Nb", 0.1586, 0.4361, 0.2304], ["La", 0.4081, 0.3027, 0.3466], ["O", 0.8809, 0.6095, 0.1596], ["La", 0.7419, 0.036, 0.0037], ["O", 0.3128, 0.4094, 0.1776], ["O", 0.7505, 0.0137, 0.7981], ["O", 0.7321, 0.058, 0.3411], ["Nb", 0.4434, 0.6363, 0.4564], ["O", 0.8076, 0.5464, 0.492], ["O", 0.4549, 0.2119, 0.6686], ["O", 0.5987, 0.2608, 0.4129], ["O", 0.5871, 0.7055, 0.4043], ["Nb", 0.7023, 0.7478, 0.0477], ["O", 0.2239, 0.1767, 0.268], ["O", 0.2053, 0.384, 0.3787], ["O", 0.7692, 0.3356, 0.2228], ["O", 0.8959, 0.0879, 0.0804], ["O", 0.4923, 0.0701, 0.4755], ["O", 0.9157, 0.1716, 0.7526], ["O", 0.6839, 0.0026, 0.5886], ["La", 0.9457, 0.4652, 0.6308], ["O", 0.2235, 0.7028, 0.2009], ["Nb", 0.3767, 0.0879, 0.578], ["O", 0.504, 0.6926, 0.7903], ["Nb", 0.1881, 0.7786, 0.3406], ["O", 0.1387, 0.5381, 0.0795], ["Nb", 0.6623, 0.1273, 0.4608], ["O", 0.4765, 0.1394, 0.8902], ["O", 0.2088, 0.6273, 0.8123], ["O", 0.0599, 0.2882, 0.9177], ["La", 0.2578, 0.9694, 0.8514], ["Nb", 0.1731, 0.0512, 0.3394], ["Nb", 0.7431, 0.4821, 0.8893], ["Nb", 0.1106, 0.9509, 0.587], ["O", 0.591, 0.4629, 0.0061], ["O", 0.5687, 0.5711, 0.5689], ["O", 0.2881, 0.068, 0.0294], ["Nb", 0.1685, 0.637, 0.6356], ["O", 0.1683, 0.8347, 0.6727], ["O", 0.7086, 0.7548, 0.6387], ["O", 0.2574, 0.2147, 0.8117], ["Nb", 0.7215, 0.6865, 0.4982], ["Nb", 0.8239, 0.0658, 0.6639], ["Nb", 0.6659, 0.3313, 0.1081], ["O", 0.991, 0.365, 0.4557], ["O", 0.5754, 0.7095, 0.1292], ["O", 0.0317, 0.7837, 0.2525], ["Nb", 0.1291, 0.2862, 0.5011], ["O", 0.016, 0.6497, 0.6578], ["O", 0.7869, 0.1874, 0.5561], ["O", 0.1725, 0.6904, 0.474], ["O", 0.8148, 0.7788, 0.4151], ["O", 0.875, 0.4683, 0.8109], ["Nb", 0.4343, 0.447, 0.0666], ["Nb", 0.2156, 0.657, 0.9661], ["O", 0.7903, 0.8562, 0.1254], ["O", 0.3617, 0.7513, 0.3709], ["O", 0.0837, 0.8991, 0.4272], ["O", 0.3636, 0.6267, 0.6063], ["O", 0.6367, 0.485, 0.7706], ["O", 0.3993, 0.3186, 0.9846], ["La", 0.4019, 0.8074, 0.1553], ["O", 0.4035, 0.9799, 0.6975], ["Nb", 0.072, 0.1931, 0.7998], ["Nb", 0.0291, 0.6586, 0.1495], ["O", 0.6195, 0.185, 0.0735], ["O", 0.2588, 0.9991, 0.4956], ["O", 0.2574, 0.9207, 0.2751], ["O", 0.3628, 0.5856, 0.0225], ["O", 0.0814, 0.1368, 0.4635], ["O", 0.1639, 0.067, 0.6846], ["O", 0.1563, 0.488, 0.5988], ["O", 0.2902, 0.7993, 0.9741], ["O", 0.6554, 0.8454, 0.9348], ["O", 0.0863, 0.2923, 0.6558], ["Nb", 0.4941, 0.5608, 0.713], ["La", 0.8785, 0.462, 0.3184], ["La", 0.5973, 0.8819, 0.738], ["O", 0.9455, 0.9701, 0.6148], ["O", 0.0462, 0.0348, 0.2474], ["O", 0.5047, 0.967, 0.0804], ["O", 0.0674, 0.7248, 0.0028], ["O", 0.4347, 0.1688, 0.2035], ["O", 0.4118, 0.4306, 0.7767], ["O", 0.7701, 0.3481, 0.9798], ["Nb", 0.4026, 0.2647, 0.8109], ["La", 0.8829, 0.9267, 0.2963], ["O", 0.7646, 0.6277, 0.9555], ["La", 0.0727, 0.1582, 0.0834], ["O", 0.045, 0.3383, 0.1951], ["Nb", 0.4401, 0.1103, 0.0607], ["O", 0.291, 0.2259, 0.5151], ["O", 0.062, 0.555, 0.2889], ["O", 0.0869, 0.0612, 0.8949], ["O", 0.5321, 0.3921, 0.1927], ["O", 0.4172, 0.5095, 0.3795]]}, "structure_after_r2scan": {"lattice_angstrom": [[11.277, 0.319, 0.073], [0.319, 11.797, 0.567], [0.073, 0.567, 11.841]], "sites_fractional": [["Nb", 0.1567, 0.4386, 0.2226], ["La", 0.4128, 0.3045, 0.357], ["O", 0.8687, 0.6387, 0.1477], ["La", 0.7029, 0.0134, 0.9942], ["O", 0.3179, 0.4076, 0.1758], ["O", 0.7491, 0.9941, 0.8022], ["O", 0.7287, 0.0761, 0.3436], ["Nb", 0.447, 0.6252, 0.4592], ["O", 0.8194, 0.5617, 0.4711], ["O", 0.4645, 0.2088, 0.6781], ["O", 0.6113, 0.2841, 0.4189], ["O", 0.5835, 0.7066, 0.3911], ["Nb", 0.717, 0.7254, 0.0581], ["O", 0.2215, 0.1923, 0.33], ["O", 0.2002, 0.3939, 0.3762], ["O", 0.7859, 0.316, 0.2176], ["O", 0.8575, 0.0785, 0.0868], ["O", 0.4915, 0.1, 0.4794], ["O", 0.9051, 0.1621, 0.7529], ["O", 0.684, 0.0081, 0.5956], ["La", 0.9579, 0.4684, 0.6172], ["O", 0.2204, 0.705, 0.2102], ["Nb", 0.3736, 0.0923, 0.5882], ["O", 0.5065, 0.6781, 0.7832], ["Nb", 0.1836, 0.7768, 0.3478], ["O", 0.1406, 0.5583, 0.0833], ["Nb", 0.6676, 0.1395, 0.4652], ["O", 0.4642, 0.1202, 0.9014], ["O", 0.2016, 0.6497, 0.8211], ["O", 0.0421, 0.2962, 0.8786], ["La", 0.2795, 0.9954, 0.8808], ["Nb", 0.172, 0.0462, 0.3355], ["Nb", 0.762, 0.4746, 0.8851], ["Nb", 0.1229, 0.9562, 0.5878], ["O", 0.5992, 0.4365, 0.992], ["O", 0.5781, 0.5666, 0.5657], ["O", 0.2671, 0.0974, 0.0536], ["Nb", 0.1646, 0.6414, 0.6489], ["O", 0.1864, 0.8231, 0.6498], ["O", 0.7035, 0.7507, 0.6217], ["O", 0.2551, 0.2155, 0.8042], ["Nb", 0.7243, 0.7003, 0.4809], ["Nb", 0.8262, 0.0558, 0.6695], ["Nb", 0.6809, 0.3101, 0.1041], ["O", 0.9807, 0.3617, 0.4389], ["O", 0.5885, 0.6822, 0.1402], ["O", 0.0234, 0.7942, 0.2569], ["Nb", 0.1208, 0.2655, 0.472], ["O", 0.006, 0.6582, 0.6466], ["O", 0.7982, 0.1814, 0.5536], ["O", 0.1629, 0.6763, 0.4728], ["O", 0.8046, 0.8075, 0.4005], ["O", 0.8937, 0.4768, 0.8], ["Nb", 0.4389, 0.4304, 0.0554], ["Nb", 0.2217, 0.6723, 0.969], ["O", 0.7744, 0.8542, 0.1217], ["O", 0.3578, 0.7519, 0.3755], ["O", 0.097, 0.9056, 0.4271], ["O", 0.3642, 0.6161, 0.6064], ["O", 0.6539, 0.4744, 0.7666], ["O", 0.3975, 0.3009, 0.9909], ["La", 0.4139, 0.7997, 0.1716], ["O", 0.4156, 0.98, 0.7097], ["Nb", 0.067, 0.192, 0.7814], ["Nb", 0.0275, 0.6806, 0.1547], ["O", 0.6125, 0.1782, 0.0718], ["O", 0.2746, 0.0057, 0.4977], ["O", 0.2589, 0.9254, 0.2695], ["O", 0.3658, 0.5734, 0.0083], ["O", 0.068, 0.1153, 0.4682], ["O", 0.1781, 0.0558, 0.6911], ["O", 0.1627, 0.49, 0.6451], ["O", 0.3051, 0.8042, 0.9817], ["O", 0.6484, 0.8233, 0.9406], ["O", 0.0771, 0.2798, 0.6278], ["Nb", 0.5031, 0.5517, 0.7132], ["La", 0.8581, 0.4623, 0.3091], ["La", 0.603, 0.8634, 0.7396], ["O", 0.9558, 0.9594, 0.6309], ["O", 0.0458, 0.0659, 0.2374], ["O", 0.4912, 0.9712, 0.0946], ["O", 0.0698, 0.7525, 0.0107], ["O", 0.4278, 0.1681, 0.2214], ["O", 0.4214, 0.4234, 0.7858], ["O", 0.8014, 0.3373, 0.9848], ["Nb", 0.4058, 0.2579, 0.8107], ["La", 0.8704, 0.9539, 0.2645], ["O", 0.7641, 0.6095, 0.9541], ["La", 0.0177, 0.1821, 0.0593], ["O", 0.0532, 0.3405, 0.1824], ["Nb", 0.4239, 0.1237, 0.0817], ["O", 0.2856, 0.2327, 0.5342], ["O", 0.043, 0.5521, 0.2778], ["O", 0.086, 0.0703, 0.8998], ["O", 0.5432, 0.3787, 0.1842], ["O", 0.4244, 0.5079, 0.3821]]}, "run_times": ["r²SCAN and HSE06 on the channel's crystal in our DFT code (8 atoms): 8 s on 16 vCPUs (Intel Xeon).", "melt and quench of the insulator on the channel with PET-MAD, 10 runs (276 atoms): 1,242 to 2,063 s each on 16 vCPUs (AMD EPYC).", "r²SCAN relaxation of the stack in our DFT code, 10 runs (372 atoms): 257 to 844 s each on 16 vCPUs (AMD EPYC, Intel Xeon).", "melt, quench and vibrations of the glass with PET-MAD, on its energy's gradient, 6 runs (96 atoms): 3,297 to 3,760 s each on 4 vCPUs (AMD EPYC).", "r²SCAN relaxation of the glass in our DFT code, 6 runs (96 atoms): 187 to 594 s each on 16 vCPUs (AMD EPYC).", "levels of the glass in our DFT code, once with HSE06 and twice with dielectric-dependent PBE0, 6 runs (96 atoms): 246 to 633 s each on 16 vCPUs (AMD EPYC, Intel Xeon)."]}